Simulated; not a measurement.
{"material": "amorphous SiO₂/largely crystalline HfO₂ with an oxide layer of 50% Ge and 50% Lu", "family": "dipole layers between amorphous silica and largely crystalline hafnia", "design": {"dopant": "Ge", "codopant": "Lu", "share": 50}, "added_cations_1e14_per_cm2": {"Ge": 3.63, "Lu": 3.63}, "method": "Learned potentials made this structure. NEP89 quenched the two films, and PET-MAD relaxed them, and then, with every mass set to 25 u, melted the middle of the stack at 5000 K, held it at 3200 K for 4.5 ps, cooled it to 1400 K in 9 ps and then to 100 K, and relaxed it. r²SCAN at 500 eV (PAW, Γ point, dipole correction) then relaxed it for up to 12 steps, towards 0.12 eV/Å. Atoms tagged 0 stayed where the potentials put them, and those tagged 2 moved as one body. The undoped stacks' and crystalline oxides' values were calculated beforehand in the DFT code, with the same PAW files. A threshold shift is the vacuum step of a blank, which is the same stack with a layer of HfO₂, less this stack's.", "check_against_measurements": "This method missed its check: for six elements, differences between mean shifts were 0.32 V off, where 0.25 was allowed and predicting no change gives 0.44. That supports a large change's direction, and not its size. The other quantities are unchecked. No measured shift was compared for Ge. No measured shift was compared for Lu.", "limits": "There is no silicon channel, gate metal or fixed charge, and the layer was put at the interface by hand. The potentials have no explicit long-range electrostatics. PET-MAD's energies favour large dipoles more than r²SCAN's do, so it probably exaggerates differences between layers. The slab's free faces can set its gap. The melt's height is fixed by an assumed volume for each oxide, which the added thickness mostly repeats.", "note": "This is one small glass. Its step scatters from glass to glass by 0.6 to 1.2 V, depending on the layer, so only the mean of many is a prediction. A state's shares are as the DFT code divides it among the atoms, and another division would give other shares.", "zero_of_the_shifts": "The blank only adds HfO₂ to HfO₂, which should shift nothing, yet its vacuum step lies 0.26 ± 0.05 V from that of the stack with no layer, for an unknown cause. So the zero of these shifts is unsure by about that much, and those from the blank were mostly more negative than the measured ones. This layer's mean shift is negative from the blank and positive from the stack with no layer, so the calculation doesn't show which way it moves a threshold.", "threshold_shift_of_all_cells_V": {"mean": -0.124, "standard_error": 0.075, "cells": 124, "mean_from_the_stack_with_no_layer": 0.142}, "r2SCAN": {"vacuum_step_hafnia_less_silica_eV": -1.028, "slab_gap_eV": 3.913, "highest_filled_state_shares": {"Si": 0.03, "O": 0.91, "Hf": 0.0, "Ge": 0.0, "Lu": 0.05}, "lowest_empty_state_shares": {"Si": 0.01, "O": 0.56, "Hf": 0.37, "Ge": 0.03, "Lu": 0.02}, "threshold_shift_V": 0.632, "largest_force_left_eV_per_angstrom": 0.113, "dopants": {"Ge": {"effective_coordination_number": 4.1, "oxygen_bond_angstrom": 1.761, "share_of_its_oxygens_on_Si": 0.35, "share_of_its_oxygens_on_Hf": 0.59}, "Lu": {"effective_coordination_number": 5.09, "oxygen_bond_angstrom": 2.202, "share_of_its_oxygens_on_Si": 0.59, "share_of_its_oxygens_on_Hf": 0.45}}, "Si_O_Si_bridges": 40, "oxygens_on_one_Si": 16, "O_O_bonds": 0}, "structure_from_the_learned_potentials": {"cell_angstrom": [10.5, 10.5, 30.0], "elements": "Si O O Si Si Si Si O O Si Si O Si O O O O O O Si O O Si O O O O Si O Si O Si O O O O O O Si O O O Si O Si O Si Si O Si O Si Si O O Si O O O O O O O Si O Si O O O O O O O O O O Hf O O O O O O Hf Hf O Hf Hf Hf Hf O Hf O O Hf Hf Hf O O O O O O Hf Hf O O O O O O O Hf O O Hf O O O O O Hf O Hf O O O O O O O Hf O Hf O Hf Hf O O O Hf O Hf Hf O O O Ge Lu O O O Ge Lu Ge O O O O Lu Lu O O O Ge O", "tags": "1110011111001010100011011001101010001010101110000111001010011011011101011112112112111111121112112111212211211121221112212111221212211211211122111111111111111111111111", "positions_angstrom": [[5.178, 0.108, 13.341], [0.225, 0.709, 12.371], [2.433, 10.445, 11.62], [3.596, 3.694, 6.601], [5.059, 10.08, 8.421], [7.697, 6.413, 17.465], [1.287, 7.231, 13.565], [1.746, 0.137, 14.438], [5.852, 10.056, 18.525], [1.437, 10.251, 12.914], [6.963, 6.134, 8.188], [6.933, 4.547, 8.479], [9.482, 0.488, 11.283], [4.485, 0.013, 5.21], [10.331, 6.63, 14.074], [4.47, 0.942, 7.725], [9.454, 6.448, 11.508], [0.477, 1.61, 7.868], [4.698, 9.013, 7.273], [1.615, 8.083, 7.06], [2.261, 6.325, 12.627], [10.332, 5.871, 9.289], [4.222, 6.594, 6.554], [0.386, 4.284, 11.585], [8.62, 4.122, 10.35], [10.227, 4.294, 7.21], [6.672, 10.283, 8.587], [3.584, 9.411, 11.174], [4.588, 3.966, 12.587], [5.058, 1.201, 6.208], [8.809, 9.618, 11.826], [3.952, 9.093, 5.809], [9.985, 0.171, 9.753], [4.401, 7.62, 5.273], [2.312, 8.982, 5.851], [0.42, 6.954, 6.987], [4.277, 1.916, 17.752], [8.428, 6.353, 7.486], [3.015, 3.919, 9.468], [5.656, 6.439, 7.296], [1.02, 8.667, 12.89], [4.059, 3.789, 8.148], [3.75, 2.584, 12.093], [3.494, 2.786, 10.508], [7.452, 3.38, 9.416], [4.502, 2.638, 5.757], [7.608, 0.792, 7.688], [0.862, 3.185, 7.685], [8.03, 2.126, 8.56], [6.32, 6.73, 11.225], [4.446, 9.366, 12.572], [9.911, 5.114, 10.653], [9.959, 5.845, 7.726], [2.048, 3.235, 6.585], [6.667, 8.229, 11.658], [10.395, 0.1, 8.122], [6.734, 6.78, 9.657], [1.39, 3.783, 9.112], [3.802, 5.15, 5.952], [4.422, 9.868, 9.876], [2.401, 2.451, 12.896], [8.996, 0.065, 7.259], [4.948, 1.454, 12.405], [3.205, 6.5, 11.287], [0.916, 9.347, 7.861], [7.618, 8.993, 12.681], [6.329, 2.974, 10.457], [2.91, 8.001, 10.759], [6.688, 1.162, 6.372], [2.78, 9.949, 18.078], [2.917, 7.122, 7.469], [6.774, 10.188, 13.395], [3.389, 10.334, 20.597], [9.187, 2.805, 19.914], [7.124, 0.756, 16.358], [6.796, 0.323, 24.79], [8.05, 3.817, 15.618], [3.654, 7.61, 21.259], [8.726, 6.099, 23.149], [6.915, 5.655, 18.645], [8.862, 3.491, 17.464], [9.99, 4.059, 22.408], [9.247, 6.658, 17.761], [5.406, 1.817, 16.191], [10.072, 8.045, 19.049], [6.119, 4.116, 20.368], [2.211, 3.418, 16.228], [2.979, 8.546, 19.566], [0.144, 2.491, 21.38], [5.324, 5.899, 23.659], [0.338, 6.225, 19.787], [5.654, 2.43, 21.668], [6.626, 8.336, 20.743], [3.637, 9.49, 23.617], [7.085, 10.172, 20.1], [10.413, 5.995, 21.815], [7.663, 7.677, 22.443], [9.04, 9.777, 19.897], [4.782, 6.483, 11.593], [4.596, 8.451, 16.243], [6.708, 4.9, 24.633], [0.926, 3.751, 14.926], [0.428, 7.6, 22.913], [5.556, 9.942, 23.599], [2.992, 1.216, 19.059], [6.294, 6.15, 21.942], [7.47, 2.766, 22.7], [3.664, 5.209, 19.941], [8.744, 4.504, 13.71], [1.372, 3.841, 20.264], [2.048, 2.562, 22.534], [9.215, 7.574, 21.033], [2.8, 0.634, 22.362], [6.122, 7.97, 23.769], [6.476, 3.391, 17.039], [5.461, 6.125, 20.149], [1.069, 8.756, 20.219], [6.442, 0.355, 21.982], [4.682, 4.186, 22.636], [9.866, 0.916, 17.108], [3.57, 6.63, 24.161], [2.943, 4.103, 21.621], [0.858, 4.108, 17.684], [10.421, 2.441, 18.294], [8.605, 9.356, 23.06], [9.949, 0.891, 22.504], [1.013, 1.342, 19.852], [8.961, 2.486, 24.739], [7.77, 5.833, 15.952], [1.897, 5.725, 22.127], [4.517, 1.376, 23.186], [7.301, 3.364, 18.924], [4.558, 5.875, 14.899], [8.238, 1.015, 23.62], [8.966, 2.176, 14.773], [10.248, 9.352, 21.843], [8.362, 4.142, 23.834], [6.664, 1.709, 19.864], [0.063, 8.744, 17.249], [3.852, 2.354, 20.653], [2.52, 7.758, 22.917], [1.515, 9.689, 22.665], [1.896, 5.328, 18.858], [3.386, 6.865, 16.241], [3.089, 5.05, 17.085], [3.005, 5.386, 10.157], [3.985, 3.125, 15.27], [4.827, 4.306, 14.278], [0.337, 2.895, 13.094], [8.672, 1.814, 11.694], [7.222, 7.985, 17.257], [7.074, 5.642, 12.209], [8.73, 0.723, 15.738], [7.204, 3.253, 12.264], [5.613, 8.642, 17.602], [6.377, 3.38, 14.45], [2.254, 7.23, 18.114], [4.787, 7.539, 18.738], [4.758, 0.484, 14.834], [1.255, 10.295, 16.442], [9.376, 7.818, 15.677], [1.735, 1.756, 17.327], [1.964, 7.465, 15.051], [9.388, 9.798, 15.039], [8.722, 6.157, 13.046], [8.101, 7.763, 13.721]]}, "structure_after_r2SCAN": {"cell_angstrom": [10.5, 10.5, 30.0], "elements": "Si O O Si Si Si Si O O Si Si O Si O O O O O O Si O O Si O O O O Si O Si O Si O O O O O O Si O O O Si O Si O Si Si O Si O Si Si O O Si O O O O O O O Si O Si O O O O O O O O O O Hf O O O O O O Hf Hf O Hf Hf Hf Hf O Hf O O Hf Hf Hf O O O O O O Hf Hf O O O O O O O Hf O O Hf O O O O O Hf O Hf O O O O O O O Hf O Hf O Hf Hf O O O Hf O Hf Hf O O O Ge Lu O O O Ge Lu Ge O O O O Lu Lu O O O Ge O", "tags": "1110011111001010100011011001101010001010101110000111001010011011011101011112112112111111121112112111212211211121221112212111221212211211211122111111111111111111111111", "positions_angstrom": [[5.257, 0.037, 13.356], [0.317, 0.668, 12.331], [2.524, 10.423, 11.573], [3.596, 3.694, 6.601], [5.059, 10.08, 8.421], [8.091, 6.318, 17.413], [1.434, 7.199, 13.528], [1.9, 0.096, 14.358], [6.368, 9.965, 18.365], [1.53, 10.206, 12.853], [6.963, 6.134, 8.188], [6.933, 4.547, 8.479], [9.549, 0.427, 11.276], [4.485, 0.013, 5.21], [10.494, 6.586, 14.024], [4.47, 0.942, 7.725], [9.532, 6.43, 11.487], [0.477, 1.61, 7.868], [4.698, 9.013, 7.273], [1.615, 8.083, 7.06], [2.391, 6.265, 12.618], [10.371, 5.88, 9.273], [4.222, 6.594, 6.554], [0.46, 4.266, 11.536], [8.682, 4.104, 10.313], [10.227, 4.294, 7.21], [6.672, 10.283, 8.587], [3.671, 9.365, 11.184], [4.753, 3.877, 12.567], [5.058, 1.201, 6.208], [8.902, 9.557, 11.844], [3.952, 9.093, 5.809], [10.02, 0.126, 9.745], [4.401, 7.62, 5.273], [2.312, 8.982, 5.851], [0.42, 6.954, 6.987], [4.755, 1.825, 17.793], [8.428, 6.353, 7.486], [3.024, 3.888, 9.47], [5.656, 6.439, 7.296], [1.142, 8.621, 12.834], [4.059, 3.789, 8.148], [3.848, 2.535, 12.088], [3.513, 2.756, 10.516], [7.476, 3.387, 9.402], [4.502, 2.638, 5.757], [7.608, 0.792, 7.688], [0.862, 3.185, 7.685], [8.03, 2.126, 8.56], [6.406, 6.692, 11.236], [4.486, 9.297, 12.615], [9.97, 5.1, 10.625], [9.959, 5.845, 7.726], [2.048, 3.235, 6.585], [6.747, 8.183, 11.695], [10.395, 0.1, 8.122], [6.78, 6.774, 9.662], [1.39, 3.783, 9.112], [3.802, 5.15, 5.952], [4.494, 9.848, 9.896], [2.518, 2.458, 12.94], [8.996, 0.065, 7.259], [4.989, 1.359, 12.406], [3.307, 6.455, 11.266], [0.916, 9.347, 7.861], [7.718, 8.932, 12.711], [6.38, 2.977, 10.468], [3.011, 7.956, 10.752], [6.688, 1.162, 6.372], [3.227, 9.894, 18.025], [2.917, 7.122, 7.469], [6.849, 10.122, 13.397], [3.819, 10.267, 20.522], [9.586, 2.75, 19.839], [7.508, 0.958, 16.222], [7.223, 0.282, 24.708], [8.323, 3.696, 15.557], [4.105, 7.537, 21.184], [9.153, 6.059, 23.068], [7.323, 5.603, 18.618], [9.18, 3.282, 17.355], [10.417, 4.018, 22.327], [9.621, 6.624, 17.74], [5.694, 1.807, 16.124], [10.517, 8.008, 18.964], [6.499, 4.053, 20.305], [2.366, 3.403, 16.09], [3.411, 8.486, 19.493], [0.55, 2.453, 21.292], [5.751, 5.859, 23.578], [0.761, 6.18, 19.719], [6.077, 2.381, 21.591], [7.058, 8.309, 20.669], [4.063, 9.45, 23.536], [7.508, 10.116, 19.999], [10.836, 5.958, 21.742], [8.089, 7.637, 22.362], [9.466, 9.743, 19.79], [4.872, 6.412, 11.586], [4.912, 8.358, 16.175], [7.135, 4.86, 24.552], [1.016, 3.817, 14.884], [0.855, 7.56, 22.832], [5.983, 9.901, 23.518], [3.391, 1.175, 19.004], [6.728, 6.104, 21.862], [7.897, 2.725, 22.618], [4.052, 5.147, 19.832], [8.902, 4.447, 13.634], [1.798, 3.786, 20.201], [2.475, 2.522, 22.453], [9.646, 7.547, 20.954], [3.227, 0.594, 22.28], [6.549, 7.929, 23.688], [6.752, 3.432, 17.0], [5.846, 6.057, 20.094], [1.505, 8.704, 20.154], [6.868, 0.314, 21.901], [5.109, 4.146, 22.555], [10.303, 0.839, 16.88], [3.996, 6.59, 24.08], [3.361, 4.057, 21.547], [1.148, 3.997, 17.678], [10.76, 2.295, 18.204], [9.032, 9.316, 22.979], [10.376, 0.85, 22.423], [1.399, 1.281, 19.773], [9.388, 2.446, 24.657], [8.184, 5.692, 15.927], [2.324, 5.685, 22.046], [4.943, 1.336, 23.104], [7.642, 3.299, 18.829], [4.811, 5.828, 14.801], [8.665, 0.974, 23.539], [9.305, 2.136, 14.596], [10.678, 9.313, 21.77], [8.789, 4.101, 23.753], [7.064, 1.647, 19.784], [0.402, 8.74, 17.145], [4.253, 2.274, 20.608], [2.946, 7.717, 22.836], [1.942, 9.649, 22.584], [2.266, 5.251, 18.774], [3.638, 6.833, 16.108], [3.279, 5.027, 16.918], [3.057, 5.356, 10.142], [4.202, 3.087, 15.274], [5.043, 4.232, 14.239], [0.429, 2.884, 13.058], [8.744, 1.754, 11.657], [7.574, 7.858, 17.08], [7.176, 5.606, 12.208], [9.093, 0.697, 15.576], [7.343, 3.224, 12.234], [5.994, 8.544, 17.488], [6.583, 3.288, 14.427], [2.623, 7.193, 18.054], [5.209, 7.48, 18.681], [4.913, 0.427, 14.878], [1.729, 10.21, 16.386], [9.626, 7.803, 15.629], [2.149, 1.71, 17.245], [2.167, 7.478, 14.988], [9.458, 9.703, 14.857], [8.833, 6.118, 13.034], [8.211, 7.69, 13.735]]}, "run_times": ["melt and quench of 2 cells with the learned potential PET-MAD, 64 runs (166 atoms): 2,081 to 5,269 s each on 4 vCPUs (AMD EPYC, Intel Xeon).", "r²SCAN relaxation, 128 runs (166 atoms): 111 to 739 s each on 16 vCPUs (AMD EPYC, Intel Xeon).", "HSE06 single point, 4 runs (166 atoms): 415 to 2,049 s each on 16 vCPUs (AMD EPYC, Intel Xeon)."]}